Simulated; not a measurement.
{"material": "amorphous Al₅₈Si₄₂ oxynitride with 50% N", "nominal_atomic_percent": {"Al": 24.49, "N": 28.89, "O": 28.89, "Si": 17.74}, "how_its_cells_were_made": "The learned potential PET-MAD-S 1.6 cooled 6 melts of about 99 atoms (starting temperature 3700 to 4200 K) at 81 to 93 K/ps, with its pressure corrected to DFT's, to 45% of their starting temperature, and then to 300 K in a few ps. VASP, in r²SCAN+rVV10 without spin, then relaxed each glass's atoms and volume at 0 K. Springs kept the hot anions from pairing. So fast a quench leaves more disorder than a real glass has, and the composition may really crystallise or unmix.", "cells": 6, "density": {"method": "The volume that VASP's r²SCAN+rVV10 gave after the learned potential's quench.", "known_error": "It was 4% from the measured density (root mean square) in 45 oxide glasses and dense films.", "g_per_cm3": 3.04}, "thermal_conductivity": {"method": "Calculated by the harmonic theory of Allen and Feldman, in r²SCAN+rVV10 without spin, by our plane-wave PAW DFT code. That relaxed each cell's atoms again at its volume, to 0.003 eV/Å, and found its force constants by perturbation theory, at 500 eV and Γ. They were interpolated to 4×4×4 wavevectors, with the long-ranged forces of the Born charges. A mode's diffusivity sums its couplings to the others by the heat flux, and we gave that sum's delta function a Gaussian's standard deviation of 1.6 to 1.7 meV, which is four spacings of the lower half of the modes. The modes have Bose–Einstein statistics, and the structure is frozen at every temperature. Anharmonicity, the long free paths of sound waves, any electrons' heat and a film's interfaces are left out.", "known_error": "It usually reads low, and it failed its check on films. For about 55 bulk oxide glasses at room temperature, it gave a median 0.8 of the measured value, and 0.65 to 1.1 for eight in ten. About a quarter of those were measured as diffusivities, which we multiplied by our own heat capacities. For 19 oxide and nitride films the median was 0.8 too, but that range was 0.5 to 1.6, and it predicted the changes between one laboratory's films no better than assuming none. In–Zn and In–Ga–Zn oxides read 0.45 to 0.75, and no oxide of Hf or Zr could be checked. Other temperatures are nearly unchecked, and the cold values can be much lower still, as Si₃N₄'s was at 100 K.", "numerical_tests": "In tests on three to fourteen oxide cells each, other k-points, a higher cutoff or HSE06 moved the value at 300 K by under 2%. Twice the atoms moved Al₂O₃'s by 2%, and SiO₂'s by −1 ± 8%. VASP's force constants, with our own sum, agreed within 3% in two cells.", "cautions": ["Some of these results are doubtful; see the notes after them."], "at_300_k_w_per_m_k": 1.34, "its_standard_error_over_the_cells": 0.03, "by_cell_at_300_k_w_per_m_k": {"1": 1.3, "2": 1.24, "3": 1.35, "4": 1.39, "5": 1.37, "6": 1.39}, "thermal_diffusivity_at_300_k_mm2_per_s": 0.595, "by_temperature_w_per_m_k": {"100 K": 0.509, "150 K": 0.811, "200 K": 1.04, "250 K": 1.21, "300 K": 1.34, "400 K": 1.51, "500 K": 1.61, "600 K": 1.67}, "notes_on_the_results": {"cautions": ["In cells 1, 2, 3 and 5, halving or doubling the Gaussian changes the value at 100 K by 12 to 15%."]}}, "minimum_thermal_conductivity": {"method": "Cahill and Pohl's formula, for comparison, with the speeds of sound from Voigt's averages of VASP's r²SCAN+rVV10 elastic constants. For those a learned potential proposed how the ions follow a strain.", "known_error": "For about 75 oxides and nitrides, the value at 300 K was a median 1.0 times the measured one, and 0.7 to 1.6 for eight in ten. Such cells' Young's moduli average about a fifth under the measured ones, so the speeds are probably a tenth low.", "longitudinal_and_transverse_speeds_km_per_s": [8.6, 4.85], "at_300_k_w_per_m_k": 1.5, "at_high_temperature_w_per_m_k": 2.0}, "thermodynamics": {"method": "Our harmonic sums over the same r²SCAN+rVV10 modes of our DFT code, at constant volume.", "known_error": "They weren't checked against measurements. They leave out anharmonicity, expansion, the glass transition and the configurational entropy.", "heat_capacity_j_per_g_k": {"100 K": 0.198, "150 K": 0.362, "200 K": 0.511, "250 K": 0.638, "300 K": 0.742, "400 K": 0.892, "500 K": 0.988, "600 K": 1.05}, "vibrational_entropy_at_300_k_j_per_k_and_mole_of_atoms": 11.9, "zero_point_energy_mev_per_atom": 100.0}, "vibrations": {"method": "Our sums over the same harmonic r²SCAN+rVV10 modes and Allen–Feldman diffusivities of our DFT code, with the cells pooled. A participation ratio is 1 where all atoms share a mode's energy equally.", "known_error": "They weren't checked against measurements. In four cells of various glasses, VASP's wavenumbers agreed within about 5 cm⁻¹ (root mean square). So small a cell describes the lowest band poorly, and overstates a localised mode's participation ratio.", "columns": ["per cent of the modes", "their mean diffusivity in mm²/s", "per cent of the conductivity at 300 K", "their mean participation ratio at Γ", "per cent of the infrared intensity at Γ, by the Born charges of every cell"], "by_wavenumber_per_cm": {"0 to 100": [1.6, 1.833, 8.2, 0.24, 0.4], "100 to 200": [8.8, 0.85, 20.0, 0.45, 1.3], "200 to 300": [13.8, 0.706, 24.1, 0.46, 3.1], "300 to 400": [13.9, 0.629, 19.5, 0.48, 5.4], "400 to 500": [11.5, 0.524, 11.6, 0.47, 7.7], "500 to 600": [10.6, 0.432, 7.4, 0.42, 10.1], "600 to 700": [10.1, 0.308, 4.1, 0.37, 14.8], "700 to 800": [8.8, 0.223, 2.1, 0.26, 17.4], "800 to 900": [7.9, 0.232, 1.5, 0.22, 17.8], "900 to 1000": [6.1, 0.215, 0.8, 0.16, 10.2], "1000 to 1100": [4.9, 0.226, 0.5, 0.11, 8.5], "1100 to 1200": [1.8, 0.193, 0.1, 0.06, 3.1], "1200 to 1300": [0.1, 0.022, 0.0, 0.02, 0.3]}}, "dielectric_response": {"method": "Perturbation theory in r²SCAN+rVV10 by our DFT code, on a shifted 2×2×2 mesh, with the ions' part from the harmonic modes at Γ. One soft mode can dominate that part in a cell, so these are medians over every cell.", "known_error": "These weren't themselves checked against measurements. In 356 oxide cells both constants were a median 2% above those of a method in VASP, whose static constant erred by about 25% against measured oxides. That one was 1.6 to 1.8 times too high for five of nine films with much La or Zr, and only 0.4 to 0.6 of the four highest measured constants, those of Nb₂O₅, SrTa₂O₆, LaLuO₃ and a bismuth borate.", "electronic_dielectric_constant": 3.4, "static_dielectric_constant": 8.74, "mean_born_charges_e": {"Al": 2.76, "N": -2.31, "O": -1.98, "Si": 3.17}}, "run_times": ["r²SCAN+rVV10 relaxation, perturbation theory with a field and Allen–Feldman sums in our DFT code, 6 runs (97 to 102 atoms): 301 to 362 s each on 16 vCPUs (AMD EPYC)."]}